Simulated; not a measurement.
{"formula": "Lu5Ge3", "space_group": "P6_3/mcm", "property": "relaxed structure and ground state", "method": {"name": "PBEsol", "program": "dft", "in_general": "The crystal is relaxed with density functional theory in a plane-wave PAW code, using PBEsol, a GGA functional, with spin. DFT starts from a learned potential's guess (PET-MAD or PET-OMat) where that lies near the starting structure, and from the starting structure too where the guess goes far. A few collinear magnetic orders are tried wherever a moment survives, and the relaxation keeps the starting symmetry unless such an order lowers it. All this is at 0 K, for perfectly ordered crystals, without zero-point energy, spin–orbit coupling, a Hubbard U or long-range dispersion forces."}, "structure": {"cell": {"a": 8.184, "c": 6.107}, "sites": [["Lu", "4d", "1/3", "2/3", 0], ["Lu", "6g", 0.2405, 0, 0.25], ["Ge", "6g", 0.6054, 0, 0.25]], "relaxed_in": "PBEsol", "starting_structure": "a calculated one from the Materials Project", "before_relaxation": {"space_group": "P6_3/mcm", "cell": {"a": 8.233, "c": 6.204}, "sites": [["Lu", "4d", "1/3", "2/3", 0], ["Lu", "6g", 0.2412, 0, 0.25], ["Ge", "6g", 0.6064, 0, 0.25]]}}, "values": {"volume_Å3_per_atom": 22.14, "density_g_per_cm3": 10.24, "formation_energy_eV_per_atom": -0.825, "band_gap_eV": 0.0, "magnetic_order": "none"}, "notes_on_the_results": {"notes": ["Relaxed Lu₅Ge₃: space group P6_3/mcm, 16 atoms in the primitive cell, 22.14 Å³ per atom, 10.24 g/cm³", "Neighbours: Lu1 has 6 Ge at 2.94 Å and 8 Lu (2 at 3.05 and 6 at 3.52 Å). Lu2 has 5 Ge (2 at 2.82, 1 at 2.99 and 2 at 3.30 Å) and 10 Lu (2 at 3.41, 4 at 3.52 and 4 at 3.63 Å). Ge has 9 Lu at 2.82 to 3.30 Å. The shortest Ge–Ge distance is 3.51 Å.", "Formation energy: −0.825 eV per atom, from hcp Lu (space group P6_3/mmc) and Ge (space group Fd-3m).", "Magnetism: no moments. No lower state came from starting with parallel spins.", "Band gap (PBEsol): none, so it is a metal. The density of states at the Fermi level, averaged over about 0.1 eV, is 0.46 per eV per atom."]}, "run_times": {"this_calculation": ["PBEsol single point, 5 runs (16 atoms): from 12 s (150 k-points, light settings) to 22 s (288 k-points) on 4 vCPUs (AMD EPYC), summing to 87 s.", "PBEsol relaxation (16 atoms, 150 k-points, 5 steps): 22 s on 16 vCPUs (Intel Xeon).", "PBEsol single point with band energies (16 atoms, 175 k-points, bands at 78 k-points): 14 s on 16 vCPUs (AMD EPYC).", "Together these used 15 vCPU-minutes."]}}